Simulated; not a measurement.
{"material": "amorphous SiO₂/largely crystalline HfO₂ with an oxide layer of 75% Ga and 25% Sm", "family": "dipole layers between amorphous silica and largely crystalline hafnia", "design": {"dopant": "Ga", "codopant": "Sm", "share": 25}, "added_cations_1e14_per_cm2": {"Ga": 5.44, "Sm": 1.81}, "method": "Learned potentials made this structure. NEP89 quenched the two films, and PET-MAD relaxed them, and then, with every mass set to 25 u, melted the middle of the stack at 5000 K, held it at 3200 K for 4.5 ps, cooled it to 1400 K in 9 ps and then to 100 K, and relaxed it. r²SCAN in our DFT code at 500 eV (PAW, Γ point, dipole correction) then relaxed it for up to 12 steps, towards 0.12 eV/Å. Atoms tagged 0 stayed where the potentials put them, and those tagged 2 moved as one body. The undoped stacks' and crystalline oxides' values were calculated beforehand in our DFT code, with the same PAW files. A threshold shift is the vacuum step of a blank, which is the same stack with a layer of HfO₂, less this stack's. The learned potential is poor for open 4f shells, so it melted Y in place of Sm, and only the DFT relaxation tells the two apart. There Sm is trivalent, with its 4f electrons held in the core, so their levels are left out of the gap.", "check_against_measurements": "This method missed its check: for six elements, differences between mean shifts were 0.32 V off, where 0.25 was allowed and predicting no change gives 0.44. That supports a large change's direction, and not its size. The other quantities are unchecked. No measured shift was compared for Ga. No measured shift was compared for Sm.", "limits": "There is no silicon channel, gate metal or fixed charge, and the layer was put at the interface by hand. The potentials have no explicit long-range electrostatics. PET-MAD's energies favour large dipoles more than r²SCAN's do, so it probably exaggerates differences between layers. The slab's free faces can set its gap. The melt's height is fixed by an assumed volume for each oxide, which the added thickness mostly repeats.", "note": "This is one small glass. Its step scatters from glass to glass by 0.6 to 1.2 V, depending on the layer, so only the mean of many is a prediction. A state's shares are as our DFT code divides it among the atoms, and another division would give other shares.", "caution": "Some of these results are doubtful; see the notes after them.", "zero_of_the_shifts": "The blank only adds HfO₂ to HfO₂, which should shift nothing, yet its vacuum step lies 0.26 ± 0.05 V from that of the stack with no layer, for an unknown cause. So the zero of these shifts is unsure by about that much, and those from the blank were mostly more negative than the measured ones. This layer's mean shift is negative from the blank and positive from the stack with no layer, so the calculation doesn't show which way it moves a threshold.", "threshold_shift_of_all_cells_V": {"mean": -0.118, "standard_error": 0.086, "cells": 127, "mean_from_the_stack_with_no_layer": 0.145}, "r2SCAN": {"vacuum_step_hafnia_less_silica_eV": -0.953, "slab_gap_eV": 4.131, "highest_filled_state_shares": {"O": 0.95, "Si": 0.01, "Hf": 0.02, "Ga": 0.01, "Sm": 0.02}, "lowest_empty_state_shares": {"O": 0.41, "Si": 0.0, "Hf": 0.56, "Ga": 0.02, "Sm": 0.0}, "threshold_shift_V": -0.869, "largest_force_left_eV_per_angstrom": 0.077, "dopants": {"Ga": {"effective_coordination_number": 4.14, "oxygen_bond_angstrom": 1.872, "share_of_its_oxygens_on_Si": 0.52, "share_of_its_oxygens_on_Hf": 0.43}, "Sm": {"effective_coordination_number": 5.57, "oxygen_bond_angstrom": 2.332, "share_of_its_oxygens_on_Si": 0.27, "share_of_its_oxygens_on_Hf": 0.64}}, "Si_O_Si_bridges": 44, "oxygens_on_one_Si": 9, "O_O_bonds": 0}, "structure_from_the_learned_potentials": {"cell_angstrom": [10.5, 10.5, 29.0], "elements": "O O Si O O O O O O Si Si Si Si O O Si O Si O O O Si Si O O Si O O Si O O O O Si O Si Si O O Si O O O O O O O O Si O O O Si O O O O Si Si Si Si O Si Si O O O O O Si O O Hf O O Hf O Hf Hf O O O Hf Hf O O Hf O Hf O Hf O O O Hf O Hf O O O O O Hf O O O O O O O O O O O O O O O O Hf O O Hf Hf O O O Hf O O Hf Hf O O O Hf O O Hf Hf O Hf Hf Hf O O O O Ga Ga O O O Ga Ga O Ga O O Sm Sm Ga O O", "tags": "11001001010010001110111011101010100111100110100101100101011000010011101021212121212121112222221211111221222211121111211111121122221122221221212211111111111111111111", "positions_angstrom": [[7.434, 3.155, 14.272], [4.495, 8.428, 10.164], [0.344, 5.976, 6.4], [9.718, 9.804, 5.588], [2.948, 2.066, 8.868], [4.152, 6.838, 8.087], [7.251, 0.693, 5.473], [9.8, 5.231, 11.396], [0.529, 8.757, 7.707], [7.159, 0.449, 11.445], [0.458, 9.596, 9.079], [3.5, 6.407, 6.66], [2.947, 5.346, 11.119], [6.832, 5.11, 6.95], [0.654, 3.058, 8.131], [5.507, 4.121, 6.818], [6.976, 0.044, 9.904], [9.037, 8.603, 11.266], [7.932, 5.491, 9.39], [6.113, 8.684, 8.092], [0.983, 2.467, 10.635], [4.154, 3.033, 9.429], [8.316, 5.624, 10.971], [4.323, 5.068, 6.203], [10.492, 8.215, 12.044], [1.407, 9.138, 11.859], [2.296, 4.304, 12.205], [5.189, 3.599, 8.326], [1.342, 2.023, 9.116], [5.562, 2.706, 5.946], [7.345, 4.657, 11.89], [8.28, 10.356, 7.676], [2.944, 1.797, 12.174], [6.818, 10.139, 8.359], [4.544, 0.043, 5.556], [1.668, 2.814, 12.049], [0.427, 2.488, 14.859], [5.211, 8.27, 12.931], [9.555, 9.124, 9.82], [5.759, 1.071, 6.11], [3.595, 9.379, 7.707], [1.76, 6.386, 10.874], [4.872, 2.21, 10.616], [9.48, 6.137, 7.329], [0.623, 2.644, 13.242], [8.721, 3.647, 7.68], [3.735, 7.748, 5.698], [1.557, 9.404, 10.262], [0.486, 8.895, 6.073], [7.64, 1.966, 11.844], [8.143, 7.252, 11.291], [1.92, 6.02, 6.877], [4.563, 8.34, 8.511], [5.666, 0.368, 12.141], [1.916, 9.595, 5.628], [3.449, 4.42, 9.919], [0.292, 7.362, 5.503], [4.188, 7.879, 11.661], [4.632, 1.774, 12.248], [8.717, 0.44, 6.204], [3.476, 9.358, 6.078], [0.119, 4.393, 5.921], [10.071, 3.192, 6.915], [7.038, 3.273, 12.677], [9.642, 1.796, 6.203], [0.574, 0.648, 8.703], [2.796, 8.434, 12.264], [1.241, 10.352, 12.877], [4.348, 1.151, 13.897], [8.234, 5.179, 7.817], [8.21, 9.811, 12.001], [5.866, 0.78, 7.706], [6.66, 5.87, 22.001], [0.108, 8.402, 19.075], [4.911, 6.984, 21.71], [3.374, 8.351, 16.599], [6.658, 4.498, 23.473], [4.78, 4.828, 19.315], [1.412, 3.207, 23.101], [4.666, 7.373, 17.974], [3.162, 4.498, 23.472], [7.078, 3.136, 19.119], [8.411, 8.457, 23.097], [1.706, 5.46, 15.635], [1.413, 9.712, 21.514], [6.834, 0.158, 14.921], [8.367, 4.666, 19.421], [10.25, 5.771, 19.909], [3.16, 5.87, 21.998], [3.16, 9.748, 23.473], [10.161, 0.624, 21.997], [10.161, 4.5, 23.474], [3.161, 2.057, 23.527], [6.661, 7.307, 23.526], [1.384, 10.069, 19.278], [1.412, 4.462, 21.517], [6.853, 9.939, 16.852], [5.132, 10.029, 17.984], [5.318, 4.628, 17.429], [4.272, 1.858, 17.061], [1.519, 1.713, 18.396], [8.409, 4.462, 21.518], [8.411, 3.206, 23.1], [10.173, 0.579, 19.913], [10.161, 2.059, 23.525], [3.16, 7.306, 23.523], [4.911, 1.735, 21.71], [10.161, 7.31, 23.525], [5.526, 8.45, 15.625], [2.173, 9.946, 17.342], [0.403, 3.862, 15.644], [8.409, 9.712, 21.513], [8.356, 10.08, 18.304], [7.5, 1.489, 17.039], [6.549, 0.791, 19.886], [9.722, 1.473, 15.148], [8.41, 6.986, 21.709], [3.667, 3.137, 19.484], [6.547, 5.596, 19.948], [8.356, 1.462, 19.067], [3.391, 0.383, 19.845], [3.142, 5.837, 19.904], [4.831, 1.543, 19.009], [6.66, 0.621, 22.0], [9.747, 3.121, 19.193], [3.126, 4.226, 15.216], [10.16, 9.75, 23.466], [1.412, 8.457, 23.097], [4.91, 9.708, 21.516], [1.412, 1.738, 21.71], [8.542, 8.122, 18.829], [1.287, 3.438, 19.37], [4.912, 4.46, 21.515], [6.662, 2.057, 23.526], [6.661, 9.748, 23.472], [4.911, 8.454, 23.099], [1.514, 4.803, 18.062], [8.41, 1.738, 21.709], [3.16, 0.621, 22.001], [1.444, 6.749, 19.032], [1.41, 6.987, 21.708], [4.817, 8.762, 19.535], [10.16, 5.872, 22.001], [4.912, 3.206, 23.099], [1.793, 1.576, 15.27], [4.2, 6.242, 11.737], [5.4, 3.13, 12.855], [8.318, 6.14, 18.09], [5.222, 9.929, 14.183], [2.54, 1.23, 16.931], [6.719, 8.253, 19.612], [2.718, 8.385, 19.448], [7.848, 8.225, 16.897], [0.554, 6.171, 12.276], [7.965, 1.682, 15.231], [3.439, 9.673, 14.986], [4.939, 7.001, 14.322], [5.937, 5.626, 14.886], [1.767, 7.12, 17.072], [5.018, 3.554, 15.458], [6.436, 6.495, 16.849], [2.559, 0.456, 13.977], [3.318, 6.937, 15.149], [0.851, 6.153, 14.017]]}, "structure_after_r2SCAN": {"cell_angstrom": [10.5, 10.5, 29.0], "elements": "O O Si O O O O O O Si Si Si Si O O Si O Si O O O Si Si O O Si O O Si O O O O Si O Si Si O O Si O O O O O O O O Si O O O Si O O O O Si Si Si Si O Si Si O O O O O Si O O Hf O O Hf O Hf Hf O O O Hf Hf O O Hf O Hf O Hf O O O Hf O Hf O O O O O Hf O O O O O O O O O O O O O O O O Hf O O Hf Hf O O O Hf O O Hf Hf O O O Hf O O Hf Hf O Hf Hf Hf O O O O Ga Ga O O O Ga Ga O Ga O O Sm Sm Ga O O", "tags": "11001001010010001110111011101010100111100110100101100101011000010011101021212121212121112222221211111221222211121111211111121122221122221221212211111111111111111111", "positions_angstrom": [[7.547, 3.074, 14.131], [4.481, 8.458, 10.132], [0.344, 5.976, 6.4], [9.718, 9.804, 5.588], [2.962, 2.007, 8.766], [4.152, 6.838, 8.087], [7.251, 0.693, 5.473], [9.85, 5.227, 11.302], [0.529, 8.757, 7.707], [7.218, 0.416, 11.416], [0.458, 9.596, 9.079], [3.5, 6.407, 6.66], [2.948, 5.303, 11.03], [6.832, 5.11, 6.95], [0.654, 3.058, 8.131], [5.507, 4.121, 6.818], [7.002, -0.005, 9.896], [9.081, 8.589, 11.267], [7.925, 5.519, 9.367], [6.113, 8.684, 8.092], [1.053, 2.438, 10.598], [4.143, 2.971, 9.373], [8.363, 5.635, 10.928], [4.323, 5.068, 6.203], [10.534, 8.19, 12.019], [1.449, 9.098, 11.821], [2.324, 4.285, 12.152], [5.189, 3.599, 8.326], [1.367, 2.007, 9.076], [5.562, 2.706, 5.946], [7.411, 4.65, 11.82], [8.28, 10.356, 7.676], [2.996, 1.774, 12.168], [6.818, 10.139, 8.359], [4.544, 0.043, 5.556], [1.714, 2.79, 12.014], [0.504, 2.428, 14.79], [5.296, 8.213, 12.76], [9.565, 9.126, 9.817], [5.759, 1.071, 6.11], [3.595, 9.379, 7.707], [1.772, 6.346, 10.77], [4.86, 2.131, 10.543], [9.48, 6.137, 7.329], [0.638, 2.602, 13.17], [8.721, 3.647, 7.68], [3.735, 7.748, 5.698], [1.582, 9.372, 10.225], [0.486, 8.895, 6.073], [7.698, 1.945, 11.718], [8.182, 7.248, 11.28], [1.92, 6.02, 6.877], [4.563, 8.34, 8.511], [5.715, 0.339, 12.096], [1.916, 9.595, 5.628], [3.392, 4.331, 9.85], [0.292, 7.362, 5.503], [4.2, 7.821, 11.586], [4.692, 1.764, 12.188], [8.717, 0.44, 6.204], [3.476, 9.358, 6.078], [0.119, 4.393, 5.921], [10.071, 3.192, 6.915], [7.128, 3.252, 12.561], [9.642, 1.796, 6.203], [0.574, 0.648, 8.703], [2.812, 8.342, 12.217], [1.32, 10.326, 12.815], [4.476, 1.212, 13.857], [8.234, 5.179, 7.817], [8.264, 9.8, 12.0], [5.866, 0.78, 7.706], [6.932, 5.693, 21.734], [0.362, 8.246, 18.871], [5.183, 6.806, 21.443], [3.57, 8.259, 16.386], [6.93, 4.32, 23.206], [5.042, 4.667, 19.074], [1.684, 3.029, 22.834], [4.87, 7.219, 17.725], [3.434, 4.32, 23.205], [7.313, 2.99, 18.926], [8.683, 8.28, 22.83], [1.83, 5.369, 15.5], [1.685, 9.535, 21.248], [6.997, 0.062, 14.683], [8.627, 4.521, 19.155], [10.581, 5.51, 19.655], [3.431, 5.693, 21.732], [3.432, 9.57, 23.206], [10.433, 0.446, 21.73], [10.432, 4.323, 23.207], [3.433, 1.879, 23.261], [6.933, 7.129, 23.259], [1.626, 9.941, 19.05], [1.684, 4.284, 21.25], [7.061, 9.787, 16.594], [5.337, 9.88, 17.718], [5.57, 4.437, 17.207], [4.428, 1.699, 16.844], [1.738, 1.609, 18.245], [8.681, 4.284, 21.251], [8.683, 3.029, 22.834], [10.404, 0.414, 19.661], [10.433, 1.881, 23.258], [3.432, 7.129, 23.257], [5.183, 1.558, 21.444], [10.433, 7.132, 23.258], [5.701, 8.368, 15.414], [2.346, 9.838, 17.109], [0.462, 3.812, 15.554], [8.681, 9.534, 21.246], [8.645, 9.99, 17.957], [7.523, 1.371, 16.86], [6.808, 0.588, 19.63], [9.819, 1.399, 15.107], [8.682, 6.809, 21.443], [3.949, 2.982, 19.238], [6.821, 5.47, 19.67], [8.588, 1.311, 18.837], [3.659, 0.236, 19.589], [3.397, 5.676, 19.647], [5.099, 1.403, 18.745], [6.932, 0.444, 21.734], [9.978, 2.967, 18.9], [3.188, 4.121, 14.995], [10.432, 9.572, 23.2], [1.684, 8.28, 22.83], [5.182, 9.531, 21.249], [1.684, 1.561, 21.443], [8.829, 8.033, 18.481], [1.49, 3.377, 19.137], [5.184, 4.282, 21.248], [6.933, 1.879, 23.26], [6.933, 9.57, 23.205], [5.183, 8.277, 22.832], [1.797, 4.688, 17.777], [8.682, 1.56, 21.442], [3.432, 0.444, 21.734], [1.71, 6.626, 18.802], [1.682, 6.809, 21.442], [5.078, 8.612, 19.264], [10.432, 5.695, 21.734], [5.184, 3.028, 22.832], [1.882, 1.525, 15.153], [4.225, 6.185, 11.596], [5.492, 3.132, 12.696], [8.664, 6.026, 17.847], [5.35, 9.894, 14.003], [2.695, 1.135, 16.762], [6.994, 8.116, 19.237], [2.979, 8.252, 19.178], [8.147, 8.123, 16.56], [0.602, 6.143, 12.206], [8.062, 1.598, 15.082], [3.6, 9.606, 14.756], [5.106, 6.911, 14.121], [6.099, 5.514, 14.591], [1.954, 7.055, 16.864], [5.124, 3.361, 15.226], [6.703, 6.344, 16.595], [2.677, 0.444, 13.861], [3.491, 6.843, 14.949], [0.899, 6.122, 13.937]]}, "notes_on_the_results": {"known_limit": "Where our DFT code holds a lanthanide's 4f shell in the core, it uses pslibrary's PAW files with an added f projector. That projector was set by agreement with VASP, so a repeat in VASP isn't wholly independent. "}, "run_times": ["melt and quench of 2 cells with the learned potential PET-MAD, 64 runs (164 atoms): 2,119 to 5,181 s each on 4 vCPUs (AMD EPYC, Intel Xeon).", "r²SCAN relaxation in our DFT code, 128 runs (164 atoms): 123 to 855 s each on 16 vCPUs (AMD EPYC, Intel Xeon).", "HSE06 single point in our DFT code, 4 runs (164 atoms): 440 to 937 s each on 16 vCPUs (AMD EPYC, Intel Xeon)."]}